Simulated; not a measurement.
{"formula": "V3Si", "space_group": "Pm-3n", "property": "relaxed structure and ground state", "method": {"name": "r²SCAN+D4", "program": "dft", "in_general": "The crystal is relaxed with density functional theory in a plane-wave PAW code, using r²SCAN+D4, with spin. That is r²SCAN, a meta-GGA functional, with the D4 correction for dispersion forces. DFT starts from a learned potential's guess (PET-MAD or PET-OMat) where that lies near the starting structure, and from the starting structure too where the guess goes far. A few collinear magnetic orders are tried wherever a moment survives, and the relaxation keeps the starting symmetry unless such an order lowers it. All this is at 0 K, for perfectly ordered crystals, without zero-point energy, spin–orbit coupling or a Hubbard U. D4 adds an attraction between pairs of atoms, whose strength goes by their elements, their numbers of neighbours and their estimated charges, and a term for triples. For many elements the pairs' strength can change abruptly with the number of neighbours, which put steps of up to 40 meV per atom in the energies of their measured crystals as we scaled the cells. Such steps turned up with Be, Na, Mg, K, Ca, Cr, Mn, Fe, Co, Ni, Rb, Sr, Tc, Ru, Pd, In, Sn, Cs, Ba, Eu, Re, Os, Tl and Pb, though seldom with some of them. Smaller ones, of up to about 7 meV per atom, also turned up with some of the other elements, most often Mo and W.", "caveats": ["In our tests, without D4, r²SCAN made most magnetic metals' net moments too large, a few by over half. A weak moment can be several times too large, and even a large one may not be real."]}, "notes": ["In our tests, without D4, r²SCAN made most magnetic metals' net moments too large, a few by over half. A weak moment can be several times too large, and even a large one may not be real."], "caution": "Some of these results are doubtful; see the notes after them.", "values": {"volume_Å3_per_atom": 12.7, "density_g_per_cm3": 5.91, "formation_energy_eV_per_atom": -0.529, "band_gap_eV": 0.0, "magnetic_order": "ferromagnetic", "net_spin_moment_μB_per_formula_unit": 0.75, "largest_atomic_spin_moment_μB": 0.18}, "structure": {"cell": {"a": 4.666}, "sites": [["V", "6c", 0.25, 0, 0.5], ["Si", "2a", 0, 0, 0]], "relaxed_in": "r²SCAN+D4", "starting_structure": "a measured one from the Crystallography Open Database", "before_relaxation": {"space_group": "Pm-3n", "cell": {"a": 4.732}, "sites": [["V", "6c", 0.25, 0, 0.5], ["Si", "2a", 0, 0, 0]]}}, "measured": ["Measured at an unlisted temperature: a = 4.732 Å (Kitchingman et al., Journal of Applied Crystallography 12, 473, 1979; COD 2300555). The relaxed volume is 4.1% smaller."], "notes_on_the_results": {"notes": ["Relaxed V₃Si: space group Pm-3n, 8 atoms in the primitive cell, 12.70 Å³ per atom, 5.91 g/cm³", "Neighbours: V has 10 V (2 at 2.33 and 8 at 2.86 Å) and 4 Si at 2.61 Å. Si has 12 V at 2.61 Å [icosahedron].", "Formation energy: −0.529 eV per atom, from bcc V (space group Im-3m) and Si (space group Fd-3m).", "Magnetism: undecided, since the lowest states are too close to rank with confidence. One has no moments, and the results here are for another, which is ferromagnetic, with a net moment of 0.75 μB per formula unit (μ₀M = 0.172 T). The moments within atomic spheres, whose radii are about 0.4 of each atom's shortest bond and so grow with it, are V 0.18 μB. DFT often gives a metal weak moments that the real one lacks, so these may not be real.", "This is the lowest state found from ten collinear starts. On the structure relaxed from parallel spins, rougher runs with fewer k-points give the states these energies in meV per V: parallel, 0; no moments, +3.9. With the full k-points, and relaxed only where that promised a gain, the best other state lies 3.8 meV per V higher.", "Band gap (r²SCAN+D4): none, so it is a metal. The density of states at the Fermi level, averaged over about 0.1 eV, is 1.20 per eV per atom. Its spin polarisation is 33%, in favour of the minority spin."]}, "run_times": {"this_calculation": ["r²SCAN+D4 single point, 11 runs (8 atoms): from 3 s (500 k-points, light settings) to 2.2 min (500 k-points, spin-polarised, light settings) on 4 vCPUs, summing to 7.0 min.", "r²SCAN+D4 single point, 3 runs (16 atoms, spin-polarised, light settings): from 26 s (6×6×6 k-mesh) to 77 s (250 k-points) on 16 vCPUs (AMD EPYC), summing to 2.7 min.", "r²SCAN+D4 relaxation (8 atoms, 500 k-points, spin-polarised, 3 steps): 9 s on 16 vCPUs (AMD EPYC).", "r²SCAN+D4 single point with band energies, 2 runs (8 atoms, 864 k-points, bands at 85 k-points, spin-polarised): 25 to 28 s each on 4 vCPUs (AMD EPYC).", "Together these used 76 vCPU-minutes."]}}